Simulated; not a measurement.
{"formula": "BaCu2Ga", "space_group": "Pmmn", "property": "optical response and colour of a metal", "method": {"name": "r²SCAN", "program": "dft", "known_error": "In our tests on 21 metals, its reflectance near 633 nm missed the measured one by 4 percentage points in the median, but by 19 to 28 in copper, TiN and AuAl₂, and in an earlier test by 38 in VN."}, "notes": ["The spectrum is that of independent particles, without local fields or spin–orbit coupling. The free electrons' damping isn't calculated, but taken as 0.1 eV. The transitions between bands are smeared by 0.1 eV, and their lifetimes, which would smooth peaks and dips, are left out.", "A reflectance is a flat surface's at normal incidence, and the colour is that of its mirror reflection in daylight. They and ε are means over polarisations. The film is free-standing and has that mean ε, and the sunlight is AM1.5G. The sphere is far smaller than the wavelength, and a value for a range is a mean over photon energy. The dip is the lowest clear local minimum from 390 to 750 nm, and its place is only rough.", "r²SCAN puts the filled d bands of Cu too high, so any transitions from them begin too low, in a true metal by some tenths of an eV.", "The lowest plasmon is taken as the first energy at which ε₁ rises through zero with an ε₂ under 2, or under 5 if that zero is sharp. The strongest peak of energy loss can lie far higher."], "caution": "The crystal's structure or ground state is in some doubt; see the notes after the results.", "structure": {"origin_choice": 2, "cell": {"a": 4.311, "b": 6.817, "c": 6.096}, "sites": [["Ba", "2a", 0.25, 0.25, 0.1056], ["Cu", "4e", 0.25, 0.0645, 0.5812], ["Ga", "2b", 0.25, 0.75, 0.3724]], "relaxed_in": "r²SCAN", "starting_structure": "a calculated one from the Alexandria database"}, "values": {"unscreened_plasma_energy_of_free_electrons_eV": 4.3, "least_unscreened_plasma_energy_over_polarisations_eV": 2.26, "polarisation_of_plasmon_and_onset": "along a", "lowest_plasmon_eV": 2.87, "interband_onset_eV": null, "width_of_clear_window_above_plasmon_eV": 0.0, "reflectance_percent": {"450 nm": 44, "550 nm": 61, "633 nm": 62, "650 nm": 62}, "permittivity_at_633_nm": {"ε1": -5.6, "ε2": 15}, "dip_in_reflectance": {"wavelength_nm": 410, "reflectance_percent": 29}, "interband_ε2": {"0.5 eV": 65, "0.75 eV": 35, "1 eV": 20, "1.25 eV": 15, "1.5 eV": 15, "2 eV": 14, "3 eV": 5.4, "5 eV": 4.4}, "plasmonic_quality_−ε1/ε2_at_633_nm": 0.39, "colour_CIELAB": {"L*": 82, "a*": -5, "b*": 15, "C*": 16}, "sunlight_absorbed_by_an_opaque_piece_percent": 39, "daylight_through_a_10_nm_film_percent": 37, "width_of_hyperbolic_range_eV": 0.19, "absorption_of_a_small_sphere_in_water_um2_per_um3": {"400 to 700 nm": 31, "700 to 1350 nm": 5.3}, "mean_interband_ε2_from_800_to_2500_nm": 26}, "ground_state": {"method": "r²SCAN", "program": "dft", "energy_above_hull_meV_per_atom": 19, "magnetic_order": "none"}, "notes_on_the_results": {"notes": ["The free electrons' plasma energy is 4.30 eV (5.2 along a, 4.8 along b and 2.3 along c). The plasmon is given for light polarised along a, where the crystal conducts best. With the transitions between bands, the lowest plasmon lies at 2.87 eV, where that polarisation's ε₁ rises through zero and ε₂, with the free electrons' part, is 4.0. With such a loss a zero counts only if its width is under a fifth of its energy, and this one's width is 0.55 eV. By axis, the lowest plasmons are: 2.87 eV along a, none under 8 eV (a zero at 2.99 eV is too damped) along b and none under 8 eV (a zero at 0.44 eV is too damped) along c.", "Up to 8 eV, the mean ε₂ of the transitions between bands has a local peak of 8.8 at 3.6 eV. For light polarised along a, the ε₂ of the transitions between bands is already over 1 at 0.3 eV, the lowest energy that is looked at, so no onset is given. It is over 1 at the plasmon, so no clear window, in which it would stay under 1, opens there.", "At 633 nm, by axis, ε is −9.4 + 11i along a, −11 + 12i along b and 3.9 + 21i along c. Depending on the polarisation, it reflects 66% along a, 69% along b and 52% along c, a contrast of 17 points.", "Between 0.5 and 5 eV, a small sphere of it in water absorbs with its most prominent peak at 2.70 eV, where its cross-section for each volume is 59 μm² per μm³ and ε is −2.6 + 3.6i for the polarisation that absorbs most. By 5 eV that cross-section has risen further, to 117. The sphere's plasmon needs ε₁ near −3.5 and a small ε₂.", "From 1.26 eV to 1.45 eV the crystal is hyperbolic: ε₁ is negative for one polarisation and positive for another, and in both larger in size than ε₂. The loss matters least at 1.36 eV, where ε is −18 + 13i along a, −16 + 19i along b and 13 + 12i along c. Its lower end is set by the positive ε₁, and just beyond it ε is 11 + 11i along c. Its upper end is set by the positive ε₁, and just beyond it ε is 15 + 15i along c.", "The remaining notes are on the crystal's structure and ground state.", "Another structure of this formula, one from the Materials Project in space group R-3m, lies 14 meV per atom below the crystal."]}, "run_times": {"this_property": ["r²SCAN single point with independent-particle optics (8 atoms, 350 k-points, 175-point k-mesh for the optics, 124 bands, k·p interpolation between the k-points): 1.8 min on 4 vCPUs (Intel Xeon)."]}}